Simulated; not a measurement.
{"formula": "Te3Se4", "space_group": "C2/m", "property": "phonon spectrum", "method": {"name": "harmonic phonons by finite displacements in r²SCAN+rVV10", "program": "Our DFT code for the forces and phonopy 4.13 for the interpolation, with our own scripts for the force constants and sums", "known_error": "In our tests of r²SCAN, 11 of 136 crystals with a measured structure had an imaginary mode, and in 7 crystals whose lowest mode was at 20i to 73i cm⁻¹, VASP's lay within 9 cm⁻¹ of it."}, "notes": ["The force constants are from frozen waves at 6 distinct wavevectors, on a superlattice that is at least 7 Å across.", "The electrons are smeared by 0.15 eV, which weakens any anomaly that comes from the Fermi surface.", "The zone's boundary is listed only where a wave doubles the cell.", "In a metal an imaginary mode can depend on the functional: in our test on a compound without moments, one of about 70i cm⁻¹ in r²SCAN was a real 75 in PBEsol.", "The k-points can move a metal's low modes far: in our tests a denser mesh raised one by half in one metal, and made a large imaginary one real in another.", "The dispersion's lines are in the reciprocal axes of the conventional cell, and run from Γ up to the wave that doubles the primitive cell. A point with * is interpolated, which is least sure for the lowest branches, and can make a real mode imaginary. On a superlattice under 10 Å across, a low mode with * can be off by half or more, as one was in our test of HfVGe.", "A negative frequency is an imaginary one.", "Wavevectors q are in the reciprocal axes of the conventional cell.", "The values leave out spin–orbit coupling."], "caution": "Some of these results are doubtful; see the notes after them.", "values": {"has_imaginary_modes": true, "most_imaginary_frequency_cm-1": -85, "most_imaginary_at": "q = (0, 0, 1/2)", "highest_frequency_cm-1": 214, "optical_frequencies_at_gamma_cm-1": [-53, -46, 31, 37, 48, 62, 73, 73, 85, 101, 108, 114, 136, 147, 154, 156, 209, 211], "frequencies_at_zone_boundary_cm-1": {"q = (0, 0, 1/2)": [-85, 4, 14, 16, 22, 43, 45, 45, 68, 84, 84, 94, 97, 106, 112, 121, 150, 152, 153, 204, 206], "q = (1, 0, 0)": [-58, 16, 17, 17, 19, 50, 52, 55, 72, 84, 91, 92, 94, 114, 115, 125, 145, 150, 166, 206, 210], "q = (1, 0, 1/2)": [-44, -17, 7, 34, 38, 40, 43, 43, 76, 77, 86, 89, 103, 110, 114, 137, 147, 152, 164, 207, 210], "q = (1/2, 1/2, 1/2)": [32, 47, 49, 60, 62, 72, 72, 82, 88, 92, 96, 101, 109, 111, 121, 141, 144, 150, 162, 174, 180], "q = (1/2, 1/2, 0)": [34, 48, 49, 58, 65, 73, 74, 80, 88, 94, 95, 98, 111, 113, 117, 142, 144, 152, 161, 171, 180]}, "dispersion_cm-1": {"(ζ, 0, 0)": {"ζ = 0": [-53, -46, 0, 0, 0, 31, 37, 48, 62, 73, 73, 85, 101, 108, 114, 136, 147, 154, 156, 209, 211], "ζ = 1/4*": [-62, -31, -13, 10, 21, 32, 35, 53, 69, 70, 78, 85, 102, 109, 115, 133, 148, 151, 159, 206, 212], "ζ = 5/12*": [-64, -23, -19, 15, 25, 36, 38, 56, 72, 78, 79, 86, 102, 109, 114, 129, 149, 150, 161, 205, 213], "ζ = 1/2*": [-64, -20, -19, 17, 24, 39, 41, 57, 73, 77, 84, 88, 102, 110, 114, 127, 148, 150, 162, 204, 213], "ζ = 3/4*": [-61, -10, 5, 21, 21, 46, 48, 57, 73, 80, 90, 92, 99, 112, 114, 124, 146, 150, 165, 204, 212], "ζ = 1": [-58, 16, 17, 17, 19, 50, 52, 55, 72, 84, 91, 92, 94, 114, 115, 125, 145, 150, 166, 206, 210]}, "(0, ζ, 0)": {"ζ = 0": [-53, -46, 0, 0, 0, 31, 37, 48, 62, 73, 73, 85, 101, 108, 114, 136, 147, 154, 156, 209, 211], "ζ = 1/4*": [-32, 29, 30, 49, 72, 79, 80, 84, 89, 97, 99, 104, 110, 110, 112, 125, 135, 137, 144, 183, 183], "ζ = 1/2*": [37, 44, 50, 61, 63, 70, 73, 81, 92, 92, 95, 98, 110, 111, 121, 142, 144, 146, 163, 174, 178], "ζ = 3/4*": [-28, 26, 50, 53, 72, 78, 87, 90, 92, 94, 98, 105, 110, 115, 123, 124, 129, 134, 153, 182, 183], "ζ = 1": [-58, 16, 17, 17, 19, 50, 52, 55, 72, 84, 91, 92, 94, 114, 115, 125, 145, 150, 166, 206, 210]}, "(0, 0, ζ)": {"ζ = 0": [-53, -46, 0, 0, 0, 31, 37, 48, 62, 73, 73, 85, 101, 108, 114, 136, 147, 154, 156, 209, 211], "ζ = 1/8*": [-66, -28, -13, 7, 19, 30, 34, 52, 67, 72, 76, 85, 99, 109, 115, 133, 149, 154, 156, 206, 212], "ζ = 1/4*": [-77, -18, -16, 14, 27, 31, 38, 54, 71, 78, 78, 86, 94, 109, 118, 126, 150, 153, 155, 202, 211], "ζ = 3/8*": [-83, -12, -1, 20, 21, 35, 44, 52, 69, 81, 88, 90, 91, 108, 117, 120, 151, 152, 154, 202, 209], "ζ = 1/2": [-85, 4, 14, 16, 22, 43, 45, 45, 68, 84, 84, 94, 97, 106, 112, 121, 150, 152, 153, 204, 206]}}, "density_of_states": {"bin_width_cm-1": 20, "percent_of_modes": [2, 8, 10, 12, 20, 14, 9, 11, 5, 3, 2], "percent_imaginary": 4.5}, "mean_frequency_cm-1": null, "zero_point_energy_meV_per_atom": null, "vibrational_entropy_J_per_K_mol_atoms": null, "isochoric_heat_capacity_J_per_K_mol_atoms": null}, "structure": {"cell": {"a": 14.016, "b": 3.779, "c": 8.933, "beta": 116.45}, "sites": [["Te", "2a", 0, 0, 0], ["Te", "4i", 0.2936, 0, 0.3259], ["Se", "4i", 0.1092, 0, 0.45], ["Se", "4i", 0.3418, 0, 0.9466]], "relaxed_in": "r²SCAN+rVV10", "starting_structure": "a calculated one from the Open Quantum Materials Database"}, "ground_state": {"method": "r²SCAN+rVV10", "program": "our DFT code", "energy_above_hull_meV_per_atom": 127, "magnetic_order": "none"}, "notes_on_the_results": {"notes": ["The imaginary modes weren't calculated again with more k-points, although too few can make one where the bands are steep.", "There are imaginary modes at 4 of the 6 wavevectors that were calculated. The lowest calculated mode is 85i cm⁻¹ at q = (0, 0, 1/2). It has 67% of its kinetic energy on Se and 33% on Te, and moves the atoms mostly along b. Se moves furthest. So the crystal, as calculated, would distort at 0 K, unless zero-point motion prevents it. Heat can make such a structure stable, which harmonic phonons can't show.", "The sums over the modes don't count as values, since they need every mode to be real. With every imaginary mode, which is 4.5% of all, taken as a real one of the same size, the sums over the zone give a mean frequency of 98 cm⁻¹, a zero-point energy of 18.3 meV per atom, and at 298 K an entropy of 47.6 and a heat capacity of 24.4 J/(K·mol of atoms).", "The remaining notes are on the crystal's structure and ground state.", "The crystal's relaxation moved far from the starting structure."]}, "run_times": {"this_property": ["Our DFT code, r²SCAN+rVV10 single point, 65 runs: from 15 s (7 atoms, 480 k-points) to 78 s (14 atoms, 240 k-points) on 16 vCPUs (AMD EPYC), summing to 57 min.", "phonopy, phonon spectrum and thermal properties from given force constants (7 atoms): 2 s on 4 vCPUs (AMD EPYC).", "phonopy, phonon density of states from given force constants (7 atoms): 2 s on 4 vCPUs (AMD EPYC).", "phonopy, phonon dispersion from given force constants (7 atoms): 2 s on 4 vCPUs (AMD EPYC).", "Together these used 15 vCPU-hours."]}}